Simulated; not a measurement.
{"formula": "NaSn2(PO4)3", "space_group": "R-3c", "property": "Bader charges", "method": {"name": "r²SCAN, with Bader's analysis of the density", "program": "our DFT code", "known_error": "In our tests on over 100 crystals, our DFT code's and VASP's mean charges of an element differed by 0.01 e in the median, and by about 0.3 e at most, in perchlorates, where our DFT code's match a calculation with all the electrons."}, "notes": ["A Bader charge is not an oxidation state: in a salt it's usually smaller, and in an alloy it also counts how the atoms share the space.", "Our own script averages the atoms' charges, and gives any maximum of the density on a bond between two like atoms of a non-metal or metalloid to those atoms.", "The values leave out spin–orbit coupling.", "The remaining notes are on the crystal's structure and ground state.", "The gap in r²SCAN is typically 20 to 30% too narrow, by our tests."], "structure": {"cell": {"a": 8.673, "c": 22.231}, "sites": [["Na", "6b", 0, 0, 0], ["Sn", "12c", 0, 0, 0.1452], ["P", "18e", 0.2926, 0, 0.25], ["O", "36f", 0.0182, 0.2053, 0.1929], ["O", "36f", 0.0222, 0.1887, 0.9146]], "relaxed_in": "r²SCAN", "starting_structure": "a calculated one from the Materials Project"}, "values": {"mean_charges_e": {"Na": 0.91, "Sn": 2.8, "P": 3.92, "O": -1.52}, "mean_basin_volumes_Å3": {"Na": 9.4, "Sn": 9.3, "P": 2.7, "O": 16.7}}, "ground_state": {"method": "r²SCAN", "program": "our DFT code", "energy_above_hull_meV_per_atom": 0, "magnetic_order": "none"}, "notes_on_the_results": {"notes": ["The basins leave out 2% of the cell, where the density is under 0.001 electrons per bohr³."]}, "run_times": {"this_property": ["Our DFT code, r²SCAN single point with Bader charges (36 atoms, 108 k-points): 17 s on 16 vCPUs (AMD EPYC)."]}}